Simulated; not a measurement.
{"formula": "Pd3Pt2Au3", "space_group": "Immm", "property": "optical response and colour of a metal", "method": {"name": "r²SCAN", "program": "dft", "known_error": "In our tests on 21 metals, its reflectance near 633 nm missed the measured one by 4 percentage points in the median, but by 19 to 28 in copper, TiN and AuAl₂, and in an earlier test by 38 in VN."}, "notes": ["The spectrum is that of independent particles, without local fields or spin–orbit coupling. The free electrons' damping isn't calculated, but taken as 0.1 eV. The transitions between bands are smeared by 0.1 eV, and their lifetimes, which would smooth peaks and dips, are left out.", "A reflectance is a flat surface's at normal incidence, and the colour is that of its mirror reflection in daylight. They and ε are means over polarisations. The film is free-standing and has that mean ε, and the sunlight is AM1.5G. The sphere is far smaller than the wavelength, and a value for a range is a mean over photon energy.", "r²SCAN puts the filled d bands of Au too high, so any transitions from them begin too low, in a true metal by some tenths of an eV.", "The lowest plasmon is taken as the first energy at which ε₁ rises through zero with an ε₂ under 2, or under 5 if that zero is sharp."], "values": {"unscreened_plasma_energy_of_free_electrons_eV": 5.58, "least_unscreened_plasma_energy_over_polarisations_eV": 5.1, "polarisation_of_plasmon_and_onset": "along a", "lowest_plasmon_eV": null, "interband_onset_eV": null, "reflectance_percent": {"450 nm": 59, "550 nm": 64, "633 nm": 68, "650 nm": 69}, "permittivity_at_633_nm": {"ε1": -13, "ε2": 18}, "interband_ε2": {"0.5 eV": 91, "0.75 eV": 54, "1 eV": 41, "1.25 eV": 31, "1.5 eV": 25, "2 eV": 17, "3 eV": 10, "5 eV": 5.0}, "plasmonic_quality_−ε1/ε2_at_633_nm": 0.71, "colour_CIELAB": {"L*": 84, "a*": 1, "b*": 5, "C*": 5}, "sunlight_absorbed_by_an_opaque_piece_percent": 29, "daylight_through_a_10_nm_film_percent": 26, "width_of_hyperbolic_range_eV": 0.0, "absorption_of_a_small_sphere_in_water_um2_per_um3": {"400 to 700 nm": 18, "700 to 1350 nm": 3.6}, "mean_interband_ε2_from_800_to_2500_nm": 44}, "structure": {"cell": {"a": 3.958, "b": 3.972, "c": 16.209}, "sites": [["Pd", "2a", 0, 0, 0], ["Pd", "4j", 0.5, 0, 0.3734], ["Pt", "4i", 0, 0, 0.2498], ["Au", "2c", 0.5, 0.5, 0], ["Au", "4j", 0.5, 0, 0.1252]], "relaxed_in": "r²SCAN", "starting_structure": "a calculated one from the Alexandria database"}, "ground_state": {"method": "r²SCAN", "program": "dft", "energy_above_hull_meV_per_atom": 45, "magnetic_order": "none"}, "notes_on_the_results": {"notes": ["The free electrons' plasma energy is 5.58 eV (5.8 along a, 5.8 along b and 5.1 along c). The plasmon is given for light polarised along a, where the crystal conducts best. That polarisation's ε₁ first rises through zero at 5.62 eV, but with an ε₂ of 4.2 that is too damped to count as a plasmon. With such a loss a zero counts only if its width is under a fifth of its energy, and this one's width is more than that energy. That polarisation has no plasmon up to 24 eV.", "For light polarised along a, the ε₂ of the transitions between bands is already over 1 at 0.3 eV, the lowest energy that is looked at, so no onset is given.", "At 633 nm, depending on the polarisation, it reflects 70% along a, 70% along b and 65% along c, a contrast of 5 points.", "The absorption of a small sphere of it in water has no strong, clear peak between 0.5 and 5 eV, but rises to 88 μm² per μm³ by 5 eV. The sphere's plasmon needs ε₁ near −3.5 and a small ε₂.", "From 5.63 eV to 6.51 eV, ε₁ is negative for one polarisation and positive for another. But to count as hyperbolic it has to be larger in size than ε₂ in both, and no such range is 0.05 eV wide. Within that stretch it comes nearest at 5.83 eV, where ε is 0.22 + 4.2i along a, −0.11 + 4.3i along b and −0.25 + 4.4i along c."]}, "run_times": {"this_property": ["r²SCAN single point with independent-particle optics (8 atoms, 512 k-points, 139 bands, k·p interpolation between the k-points): 3.8 min on 4 vCPUs (AMD EPYC)."]}}